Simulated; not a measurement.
{"series": "NH₃ splitting across Mg–O in amorphous films", "what_changes": "the film", "about": "These values are gathered from the members' own records, and the series may have further members that aren't given here. A pair of members is compared in the methods that have both. The methods disagree on it if two put it in opposite orders, each by more than any stated margin, and it's otherwise too close to tell if one is within that margin. Signs are counted likewise. A percentage is null where the mean size is within the margin. Agreement between methods doesn't show that they're right.", "quantities": [{"quantity": "the lowest top over the free gas, in eV"}, {"quantity": "the barrier at the bond with the lowest top, in eV"}, {"quantity": "the lowest energy of reaction, in eV", "methods_and_checks": ["Plane-wave PAW DFT in VASP 6.6.1, at Γ, in periodic amorphous cells with no surface, which a learned potential quenched or annealed and DFT relaxed. The learned potential PET-MAD searched the bonds, and r²SCAN+rVV10 repeated a few. The other methods are single points at its structures. A molecule H–Y splits across a bond M–X, to give M–Y and X–H. It reacts, with no second one to help it, and energies have no zero-point term. A top is a path's highest saddle, and its barrier counts from the lowest minimum found before it, inside the film. A lowest value is among the few bonds that DFT repeated, and a typical one is a mean over about three near the potential's median. Energies over the free gas include the strain of making room in a cell of fixed volume, which a surface would spare, and which can outweigh the bonds' own energies in a dense film or for a large molecule. At a metal, Y usually ends among several cations, of which M is only one and needn't be the nearest, so a film's different bonds can give much the same products. In a silicate X may have no second Si, so that the reaction there cuts no bridge between two Si. These reactions missed our thin check against measurements: the lowest energies of reaction were about 1.1 eV (530%) too low, the measured ones lay between our lowest and typical ones, and one of three orders was wrong. In small molecules all four functionals put such tops about 0.2 eV (15%) under CCSD(T)'s, so their agreement doesn't bound the error. A typical value is also unsure by about 0.2 eV (11 to 27%), from the choice of bonds. In films with a metal, a harder search moved values by up to 0.4 eV (about half their size), and a large molecule's typical ones by far more."], "members": [{"member": "amorphous CaMgSi₂O₆", "note": "M and X stay bonded.", "r²SCAN+rVV10": 0.18, "r²SCAN": 0.47, "rev-vdW-DF2": 0.38, "PBE0-D3(BJ)": 0.17}, {"member": "amorphous MgSiO₃", "note": "M and X stay bonded.", "r²SCAN+rVV10": -0.56, "r²SCAN": -0.27, "rev-vdW-DF2": -0.48, "PBE0-D3(BJ)": -0.55}], "agreement": {"margin": 0.1, "all methods": {"on_each_member's_sign": {"agree": 2, "disagree": 0}, "on_each_pair's_order": {"agree": 1, "disagree": 0}}, "r²SCAN against r²SCAN+rVV10": {"on_each_member's_sign": {"agree": 2, "disagree": 0}, "on_each_pair's_order": {"agree": 1, "disagree": 0}, "mean_difference": 0.29, "mean_absolute_difference_as_percent_of_the_mean_size": 78.4, "mean_absolute_difference_in_changes_between_members_as_percent_of_their_mean_size": 0.0}, "rev-vdW-DF2 against r²SCAN+rVV10": {"on_each_member's_sign": {"agree": 2, "disagree": 0}, "on_each_pair's_order": {"agree": 1, "disagree": 0}, "mean_difference": 0.14, "mean_absolute_difference_as_percent_of_the_mean_size": 37.8, "mean_absolute_difference_in_changes_between_members_as_percent_of_their_mean_size": 16.2}, "PBE0-D3(BJ) against r²SCAN+rVV10": {"on_each_member's_sign": {"agree": 2, "disagree": 0}, "on_each_pair's_order": {"agree": 1, "disagree": 0}, "mean_difference": 0.0, "mean_absolute_difference_as_percent_of_the_mean_size": 2.7, "mean_absolute_difference_in_changes_between_members_as_percent_of_their_mean_size": 2.7}}}, {"quantity": "a typical top over the free gas, in eV", "methods_and_checks": ["Plane-wave PAW DFT in VASP 6.6.1, at Γ, in periodic amorphous cells with no surface, which a learned potential quenched or annealed and DFT relaxed. The learned potential PET-MAD searched the bonds, and r²SCAN+rVV10 repeated a few. The other methods are single points at its structures. A molecule H–Y splits across a bond M–X, to give M–Y and X–H. It reacts, with no second one to help it, and energies have no zero-point term. A top is a path's highest saddle, and its barrier counts from the lowest minimum found before it, inside the film. A lowest value is among the few bonds that DFT repeated, and a typical one is a mean over about three near the potential's median. Energies over the free gas include the strain of making room in a cell of fixed volume, which a surface would spare, and which can outweigh the bonds' own energies in a dense film or for a large molecule. At a metal, Y usually ends among several cations, of which M is only one and needn't be the nearest, so a film's different bonds can give much the same products. In a silicate X may have no second Si, so that the reaction there cuts no bridge between two Si. These reactions missed our thin check against measurements: the lowest energies of reaction were about 1.1 eV (530%) too low, the measured ones lay between our lowest and typical ones, and one of three orders was wrong. In small molecules all four functionals put such tops about 0.2 eV (15%) under CCSD(T)'s, so their agreement doesn't bound the error. A typical value is also unsure by about 0.2 eV (11 to 27%), from the choice of bonds. In films with a metal, a harder search moved values by up to 0.4 eV (about half their size), and a large molecule's typical ones by far more."], "members": [{"member": "amorphous CaMgSi₂O₆", "note": "It's over 3 bonds. The potential found a path of this reaction's own at only 15 of 24 random bonds. M and X stay bonded at 1 of them. A doubt at one of them: With the final settings the products lie 0.01 eV under the top, so they would hardly last, and this top doesn't count as the lowest.", "r²SCAN+rVV10": 1.7, "r²SCAN": 1.99, "rev-vdW-DF2": 1.88, "PBE0-D3(BJ)": 1.72}, {"member": "amorphous MgSiO₃", "note": "It's over 3 bonds. M and X stay bonded at 1 of them. A doubt at one of them: The path's own end is only 0.07 eV under its top, so the way on to the products' lowest form may pass higher. A doubt at one of them: The path's own end is only 0.09 eV under its top, so the way on to the products' lowest form may pass higher.", "r²SCAN+rVV10": 2.13, "r²SCAN": 2.43, "rev-vdW-DF2": 2.25, "PBE0-D3(BJ)": 2.1}], "agreement": {"margin": 0.1, "all methods": {"on_each_member's_sign": {"agree": 2, "disagree": 0}, "on_each_pair's_order": {"agree": 1, "disagree": 0}}, "r²SCAN against r²SCAN+rVV10": {"on_each_member's_sign": {"agree": 2, "disagree": 0}, "on_each_pair's_order": {"agree": 1, "disagree": 0}, "mean_difference": 0.295, "mean_absolute_difference_as_percent_of_the_mean_size": 15.4, "mean_absolute_difference_in_changes_between_members_as_percent_of_their_mean_size": 2.3}, "rev-vdW-DF2 against r²SCAN+rVV10": {"on_each_member's_sign": {"agree": 2, "disagree": 0}, "on_each_pair's_order": {"agree": 1, "disagree": 0}, "mean_difference": 0.15, "mean_absolute_difference_as_percent_of_the_mean_size": 7.8, "mean_absolute_difference_in_changes_between_members_as_percent_of_their_mean_size": 14.0}, "PBE0-D3(BJ) against r²SCAN+rVV10": {"on_each_member's_sign": {"agree": 2, "disagree": 0}, "on_each_pair's_order": {"agree": 1, "disagree": 0}, "mean_difference": -0.005, "mean_absolute_difference_as_percent_of_the_mean_size": 1.3, "mean_absolute_difference_in_changes_between_members_as_percent_of_their_mean_size": 11.6}}}, {"quantity": "a typical energy of reaction, in eV", "methods_and_checks": ["Plane-wave PAW DFT in VASP 6.6.1, at Γ, in periodic amorphous cells with no surface, which a learned potential quenched or annealed and DFT relaxed. The learned potential PET-MAD searched the bonds, and r²SCAN+rVV10 repeated a few. The other methods are single points at its structures. A molecule H–Y splits across a bond M–X, to give M–Y and X–H. It reacts, with no second one to help it, and energies have no zero-point term. A top is a path's highest saddle, and its barrier counts from the lowest minimum found before it, inside the film. A lowest value is among the few bonds that DFT repeated, and a typical one is a mean over about three near the potential's median. Energies over the free gas include the strain of making room in a cell of fixed volume, which a surface would spare, and which can outweigh the bonds' own energies in a dense film or for a large molecule. At a metal, Y usually ends among several cations, of which M is only one and needn't be the nearest, so a film's different bonds can give much the same products. In a silicate X may have no second Si, so that the reaction there cuts no bridge between two Si. These reactions missed our thin check against measurements: the lowest energies of reaction were about 1.1 eV (530%) too low, the measured ones lay between our lowest and typical ones, and one of three orders was wrong. In small molecules all four functionals put such tops about 0.2 eV (15%) under CCSD(T)'s, so their agreement doesn't bound the error. A typical value is also unsure by about 0.2 eV (11 to 27%), from the choice of bonds. In films with a metal, a harder search moved values by up to 0.4 eV (about half their size), and a large molecule's typical ones by far more."], "members": [{"member": "amorphous CaMgSi₂O₆", "note": "It's over 3 bonds. The potential found a path of this reaction's own at only 15 of 24 random bonds. M and X stay bonded at 1 of them. A doubt at one of them: With the final settings the products lie 0.01 eV under the top, so they would hardly last, and this top doesn't count as the lowest.", "r²SCAN+rVV10": 1.57, "r²SCAN": 1.86, "rev-vdW-DF2": 1.77, "PBE0-D3(BJ)": 1.58}, {"member": "amorphous MgSiO₃", "note": "It's over 3 bonds. M and X stay bonded at 1 of them.", "r²SCAN+rVV10": 1.56, "r²SCAN": 1.87, "rev-vdW-DF2": 1.67, "PBE0-D3(BJ)": 1.55}], "agreement": {"margin": 0.1, "all methods": {"on_each_member's_sign": {"agree": 2, "disagree": 0}, "on_each_pair's_order": {"agree": 0, "disagree": 0, "too_close_to_tell": 1}}, "r²SCAN against r²SCAN+rVV10": {"on_each_member's_sign": {"agree": 2, "disagree": 0}, "on_each_pair's_order": {"agree": 0, "disagree": 0, "too_close_to_tell": 1}, "mean_difference": 0.3, "mean_absolute_difference_as_percent_of_the_mean_size": 19.2, "mean_absolute_difference_in_changes_between_members_as_percent_of_their_mean_size": null}, "rev-vdW-DF2 against r²SCAN+rVV10": {"on_each_member's_sign": {"agree": 2, "disagree": 0}, "on_each_pair's_order": {"agree": 0, "disagree": 0, "too_close_to_tell": 1}, "mean_difference": 0.155, "mean_absolute_difference_as_percent_of_the_mean_size": 9.9, "mean_absolute_difference_in_changes_between_members_as_percent_of_their_mean_size": null}, "PBE0-D3(BJ) against r²SCAN+rVV10": {"on_each_member's_sign": {"agree": 2, "disagree": 0}, "on_each_pair's_order": {"agree": 0, "disagree": 0, "too_close_to_tell": 1}, "mean_difference": 0.0, "mean_absolute_difference_as_percent_of_the_mean_size": 0.6, "mean_absolute_difference_in_changes_between_members_as_percent_of_their_mean_size": null}}}]}